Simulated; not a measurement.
{"formula": "Fe2NiRh", "space_group": "Cmmm", "property": "plasma frequency and Fermi velocity", "method": {"name": "r²SCAN", "program": "The DFT code and BoltzTraP2 26.3.1", "known_error": "In our tests on 28 metals, its plasma frequencies missed the measured ones by 13% in the median and were mostly too high, most of all in the magnets Fe and FeSn, at 1.7 and 2.6 times the measured."}, "notes": ["BoltzTraP2 interpolated the bands from 637 irreducible k-points. The sums over the Fermi surface are at 300 K, without spin–orbit coupling. The plasma frequency is Drude's, unscreened. All electrons are taken to have one mean free path λ, which isn't calculated. Correlations that make electrons heavier are left out.", "These are the figures of the magnetic order that is given, and can change much with that order.", "The remaining notes are on the crystal's structure and ground state.", "r²SCAN puts the magnetic metals Cr, Fe and Co too low in energy beside many of their compounds, so one that has been made can seem unstable, most of all where that element is among its competing phases.", "r²SCAN can give a metal moments that are too large, or that the real one lacks, and can choose the wrong order."], "caution": "The crystal's structure or ground state is in some doubt; see the notes after the results.", "values": {"plasma_frequency_eV": 5.92, "rms_fermi_velocity_1e5_m_per_s": 4.7, "resistivity_times_mean_free_path_1e-16_ohm_m2": 8.6, "lowest_plasma_frequency_eV": 5.81, "highest_plasma_frequency_eV": 6.11, "resistivity_times_mean_free_path_along_best_axis_1e-16_ohm_m2": 8.39, "resistivity_times_mean_free_path_along_worst_axis_1e-16_ohm_m2": 8.76, "spin_polarisation_of_current_percent": 42}, "structure": {"cell": {"a": 5.423, "b": 6.683, "c": 2.764}, "sites": [["Fe", "4e", 0.25, 0.25, 0], ["Ni", "2c", 0.5, 0, 0.5], ["Rh", "2d", 0, 0, 0.5]], "relaxed_in": "r²SCAN", "starting_structure": "a calculated one from the Alexandria database"}, "ground_state": {"method": "r²SCAN", "program": "dft", "energy_above_hull_meV_per_atom": 89, "magnetic_order": "ferromagnetic"}, "notes_on_the_results": {"notes": ["The plasma frequency is 6.11 eV along b, 5.83 along c and 5.81 along a, with a root mean square of 5.92.", "The resistivity times λ is 8.39 × 10⁻¹⁶ Ω m² along c, 8.68 along a and 8.76 along b, with a harmonic mean of 8.60.", "The mean plasma frequency is 4.99 eV for the majority spin and 3.18 eV for the minority spin, which add in squares. In these sums the two spins have 0.12 and 0.64 states per eV and atom, with root-mean-square velocities of 9.84 and 2.76 × 10⁵ m/s. With one relaxation time, the current's spin polarisation is 42%, in favour of the majority spin.", "The remaining notes are on the crystal's structure and ground state.", "The ground state leaves out spin–orbit coupling, which is strong on Rh, and can change or remove the moments, and with them the order and any gap."]}, "run_times": {"this_property": ["r²SCAN single point with band energies, 3 runs (4 atoms, 4,056 k-points, spin-polarised): from 13 s (bands at 250 k-points) to 18 s (bands at 637 k-points) on 16 vCPUs (AMD EPYC), summing to 44 s.", "BoltzTraP2, band interpolation and Boltzmann transport, 2 runs (4 atoms, 11 bands): 19 s (250 irreducible k-points) and 20 s (637 irreducible k-points) on 4 vCPUs (AMD EPYC).", "Together these used 14 vCPU-minutes."]}}